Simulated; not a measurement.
{"film": "amorphous In–Ga–Zn oxide (In:Ga:Zn = 2:1:2)", "defect": "one H in an oxygen vacancy", "method": "Plane-wave PAW DFT in VASP 6.6.1, with the potentials In_d, Ga_d_GW, Zn, O and H, at 450 eV, in a periodic amorphous cell of about 72 metal atoms, made self-consistent at the one k-point (¼, ¼, ¼). Each run begins with a rough one in PBEsol, which in a charged cell gives a BRMIX warning, as it starts from neutral atoms. Every run is a single point at a structure that r²SCAN relaxed in our DFT code, in a cell that a learned potential had quenched. A defect's structure is a minimum from a search about one site. It needn't be the lowest there, nor its charge the stable one. The cell has one defect for about 100 O, and a uniform background cancels any charge. Its O are matched to the perfect film's by the least movement, which also names any vacant site, and a distance from the defect is from the nearest of that site and its H. r²SCAN and LAK are meta-GGAs, and HSE06 is a screened hybrid. A quadrupole coupling, as NMR sees it, is C_Q = eQV_zz/h, where V_zz is the largest principal value in size of the electric field gradient at the nucleus, with the atoms at rest and no spin. η is that tensor's asymmetry, from 0 to 1, and near 1 the sign of C_Q means little. Q is 2.85783 for ²H, −25.58 for ¹⁷O, 772 for ¹¹⁵In, 107 for ⁷¹Ga and 122 for ⁶⁷Zn, in mb (Pyykkö, Mol. Phys. 116, 1328, 2018), the last good to 8%. The cores are frozen, so their polarisation is left out. The atoms described are any H, any hydroxyl's O, the nearest metal to any H on metal and, where electrons are trapped, the nearby metal or pair of metals whose spheres gain most s electrons in r²SCAN. Beside an H, those must also match the metals that hold the electrons in our DFT code. If that leaves no O or no metal, the most changed one is added, which is that within 4 Å whose 1s level the defect moves most, up or down. In, Ga and Zn count as bonded to O within 2.65, 2.35 and 2.5 Å, and to H within 2.45, 2.2 and 2.25, and H to O within 1.3.", "film's_making": "The film is modelled by 7 cubic, periodic and stoichiometric cells of 161 atoms, with no surface and no hydrogen of their own. A learned potential cooled each from a melt, at 10 K/ps from 1,900 to 700 K, at no pressure. 1 more of this film's cells was dropped for beginning to crystallise. r²SCAN relaxed the cells to zero pressure, though a cube keeps a shear stress of about 1 GPa, and aged them: it put a vacancy (neutral, and +2) or a proton at each O, or a hydride beside each metal atom, relaxed, undid that and relaxed again, and kept any form that was over 0.04 eV lower with no O–O or metal–metal bond. A wider search can still find lower ones. A sputtered or ALD film isn't made so, and its structure may differ.", "known_errors": "Against PySCF's r²SCAN with all electrons in 11 small molecules, the gradients at In, Ga and Zn were on average 10 to 12% too small with the usual potentials, and 2 to 4% with semicore ones, which free the next s and p shells. With either they were about 4% too small at O, and 3% too large at H. In four cells of amorphous InGaZnO₄, semicore potentials raised In's by 10%, Ga's by 9% and Zn's by 4%. No value here is corrected for that. In five defects' cells with the usual potentials, a cutoff of 600 eV or four k-points moved an element's in r²SCAN by under 1% on average. No larger cell was tried, and no second code has repeated a film.", "lab_check": "Against seven measured couplings of Zn, Ga and O in crystalline oxides and hydroxides, r²SCAN's median miss was 20%, which misses our bar of 15%, LAK's 20% and HSE06's 18%. r²SCAN's were 20 to 26% too small at three Ga, 43% at the one Zn, and up to 17% too large at three O. With semicore potentials, which we tried afterwards, its median miss was 18%. We found none at In or H, or in a film.", "series": "Quadrupole couplings: single H atoms in oxygen vacancies in amorphous In–Ga–Zn oxide (In:Ga:Zn = 2:1:2)", "cell": {"name": "cell 4, site 146", "atoms_with_no_defect": "In28 Ga14 Zn28 O91", "side_Å": 12.72, "film's_density_g/cm³": 6.03}, "charge": "+1", "hydrogen_is": "H on metal", "metals_about_the_vacant_site_in_the_perfect_film": "InGaZn", "atoms_within_4_Å_of_the_defect_or_described_below,_by_their_numbers_in_this_cell,_xyz_in_Å": "the vacant site: -0.44 -0.10 -0.01; H 160: 0.00 0.00 0.00; Ga 40: -0.61 1.39 -0.66; Zn 62: 0.85 -0.15 1.49; O 157: -2.42 0.97 -0.77; In 2: -2.61 -1.08 -0.27; O 139: 0.81 -2.03 1.70; O 118: 0.20 1.73 -2.24; O 95: -0.50 2.75 0.56; O 80: 2.63 0.80 1.16; O 99: -1.60 -2.85 0.00; O 84: 0.42 0.99 2.98; O 121: 1.92 -2.33 -1.13; Zn 66: -1.03 -2.87 1.99; Zn 45: 1.43 0.50 -3.16; O 135: -2.70 1.38 2.26; O 122: -3.00 -1.27 -2.24; Ga 28: 3.16 1.67 -0.41; Ga 34: 1.82 -3.08 0.51; O 83: 3.03 0.57 -1.89; Zn 51: -3.49 1.97 0.64; In 27: -1.02 2.54 2.64; O 88: -2.07 -1.82 3.17; Zn 65: -0.41 -3.89 -1.23", "nuclei": [{"nucleus": "²H of atom 160", "is": "an H on metal", "neighbours_(and_how_many_O_each_metal_has)": "Ga at 1.66 Å (3 O), Zn at 1.72 Å (3 O); nearest O at 2.72 and 2.77 Å", "C_Q_MHz": {"r²SCAN": 0.068, "LAK": 0.071, "HSE06": 0.07}, "η": {"r²SCAN": 0.32, "LAK": 0.31, "HSE06": 0.32}}, {"nucleus": "¹⁷O of atom 83", "is": "the most changed O within 4 Å", "neighbours_(and_how_many_O_each_metal_has)": "Ga at 1.85 Å (4 O), Zn at 1.93 Å (4 O), Zn at 2.05 Å (4 O), Zn at 2.12 Å (4 O)", "from_the_defect_Å": 3.62, "in_the_perfect_film": "Ga at 1.80 Å (4 O), Zn at 1.89 Å (4 O), Zn at 1.94 Å (4 O)", "moved_from_there_Å": 0.26, "in_the_perfect_film_in_r²SCAN": {"C_Q_MHz": 4.88, "η": 0.93}, "C_Q_MHz": {"r²SCAN": -3.17, "LAK": -3.06, "HSE06": -3.29}, "η": {"r²SCAN": 0.16, "LAK": 0.1, "HSE06": 0.19}}, {"nucleus": "⁷¹Ga of atom 40", "is": "the nearest metal to an H on metal", "neighbours": "O at 1.81, 1.83 and 1.86 Å; H at 1.66 Å; nearest metal Zn at 3.02 Å", "from_the_defect_Å": 1.63, "in_the_perfect_film": "O at 1.82, 1.82, 1.85 and 1.88 Å; nearest metal In at 2.99 Å", "moved_from_there_Å": 0.2, "in_the_perfect_film_in_r²SCAN": {"C_Q_MHz": -12.4, "η": 0.95}, "C_Q_MHz": {"r²SCAN": -13.3, "LAK": -13.4, "HSE06": -14.1}, "η": {"r²SCAN": 0.95, "LAK": 0.94, "HSE06": 0.93}}], "other_atoms_within_4_Å": {"columns": "the atom (and its neighbours), its distance from the defect in Å, C_Q in MHz in the perfect film in r²SCAN, the same here in r²SCAN, LAK and HSE06, and η here in r²SCAN", "rows": ["Zn 62 (3 O and 1 H, was 4 O) 1.72 22.0 -22.0 -22.1 -22.7 0.72", "O 157 (In2GaZn) 2.38 2.37 2.53 2.44 2.64 0.47", "In 2 (4 O, was 5 O) 2.40 -126 268 265 283 0.13", "O 139 (InGaZn2) 2.77 -1.43 1.88 1.81 1.88 0.60", "O 118 (InGaZn, was InGaZn2) 2.83 3.52 4.23 3.98 4.41 0.66", "O 95 (InGaZn2) 2.85 -2.96 -3.02 -2.89 -3.18 0.19", "O 80 (InGaZn2) 2.98 1.87 2.21 2.11 -2.36 1.00", "O 99 (In2Zn2) 2.99 -1.83 -3.21 -2.97 -3.37 0.28", "O 84 (In2Zn2) 3.17 1.65 -1.80 -1.76 1.83 0.93", "O 121 (Ga2Zn) 3.22 -4.54 -4.13 -3.96 -4.26 0.88", "Zn 66 (5 O) 3.47 15.0 -14.3 -14.4 -15.0 0.83", "Zn 45 (4 O) 3.51 -16.4 15.7 16.0 -16.1 0.95", "O 135 (InZn2) 3.52 4.26 3.71 3.42 3.89 0.14", "O 122 (In3) 3.59 3.59 3.22 2.78 3.51 0.35", "Ga 28 (4 O) 3.60 -14.9 -7.2 -7.2 -7.6 0.73", "Ga 34 (4 O) 3.61 -21.2 -20.4 -20.4 -21.5 0.14", "Zn 51 (4 O) 3.74 19.9 -21.5 -21.8 -22.6 0.55", "In 27 (6 O) 3.78 156 153 151 160 0.70", "O 88 (InZn2) 3.97 3.91 4.06 3.75 4.24 0.67", "Zn 65 (4 O) 3.98 -23.7 -22.1 -22.3 -23.2 0.37"]}, "run_times": ["r²SCAN ground state, with core levels and field gradients, in VASP, 2 runs (161 atoms): 785 to 863 s each on 16 vCPUs (AMD EPYC, Intel Xeon).", "LAK ground state, with core levels and field gradients, in VASP (161 atoms): 579 s on 16 vCPUs (Intel Xeon).", "HSE06 ground state, with core levels and field gradients, in VASP (161 atoms): 4,041 s on 16 vCPUs (AMD EPYC)."]}